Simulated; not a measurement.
{"formula": "HfNiPd", "space_group": "Amm2", "property": "relaxed structure and formation energy", "method": {"name": "r²SCAN", "program": "dft", "known_error": "On alloys and other crystals with few anions or none in our tests, it missed measured formation enthalpies by 0.05 eV per atom and volumes by 1.5% on average. Its competing phases and elements may have used any of our builds. Put on one zero, their energies agreed within 0.13 meV per atom in nine of ten, but about one magnetic run in fifty ended in another state."}, "notes": ["A learned potential took the relaxation's first steps, and DFT finished it. No distortion of lower symmetry was looked for, except any that an order of spins or orbitals brings, so the crystal may be unstable against one.", "The values with spin–orbit coupling rest on a further run, with no atom moved. All the others leave it out.", "The hull is built from a list of measured and predicted phases of these elements, in the same method. Most of those were relaxed by a learned potential and then loosely by DFT, which in a few left the potential's cell as it was.", "In our tests the cohesive energies of 22 transition metals missed by 0.4 eV per atom on average, and a compound carries its elements' errors in proportion.", "The states at the Fermi level are averaged over about 0.1 eV.", "A label such as Hf1 counts that element's sites, in the structure's order.", "The formation energy is relative to hcp Hf, ferromagnetic fcc Ni and fcc Pd (ferromagnetic in r²SCAN, unlike the real metal; the moments lower that metal by about 10 meV per Pd atom).", "Our list of phases has no other structure of this formula, so none was compared."], "values": {"formation_energy_eV_per_atom": -0.573, "energy_above_hull_meV_per_atom": 96, "cohesive_energy_eV_per_atom": 5.61, "band_gap_eV": 0.0, "states_at_fermi_level_per_eV_per_atom": 0.43, "unenhanced_sommerfeld_coefficient_mJ_per_K2_per_mol_of_atoms": 1.02, "density_g_per_cm3": 12.42, "volume_Å3_per_atom": 15.31, "magnetic_order": "none", "formation_energy_with_spin_orbit_eV_per_atom": -0.578, "band_gap_with_spin_orbit_eV": 0.0, "states_at_fermi_level_with_spin_orbit_per_eV_per_atom": 0.42, "dimensions_of_bonding": 3, "is_polar": true, "nearest_neighbours_Å": {"Hf–Ni": 2.62, "Hf–Pd": 2.69}, "neighbours": {"Hf1": "6 Ni (2 at 2.62 and 4 at 2.73 Å), 4 Pd (2 at 2.70 and 2 at 2.88 Å) and 2 Hf at 3.26 Å", "Hf2": "6 Pd (2 at 2.69 and 4 at 2.72 Å), 4 Ni (2 at 2.76 and 2 at 2.79 Å) and 2 Hf at 3.26 Å", "Ni1": "4 Hf (2 at 2.62 and 2 at 2.76 Å), 6 Pd (4 at 2.71 and 2 at 2.79 Å) and 2 Ni at 3.09 Å [cuboctahedron]", "Ni2": "6 Hf (4 at 2.73 and 2 at 2.79 Å), 4 Pd (2 at 2.76 and 2 at 2.80 Å) and 2 Ni at 3.09 Å [cuboctahedron]", "Pd1": "6 Hf (4 at 2.72 and 2 at 2.88 Å), 4 Ni (2 at 2.76 and 2 at 2.79 Å) and 2 Pd at 3.07 Å [cuboctahedron]", "Pd2": "4 Hf (2 at 2.69 and 2 at 2.70 Å), 6 Ni (4 at 2.71 and 2 at 2.80 Å) and 2 Pd at 3.07 Å [cuboctahedron]"}, "lowest_mixture_of_other_formulas": [{"formula": "HfPd3", "space_group": "P6_3/mmc", "share_of_atoms": 0.444, "formation_energy_eV_per_atom": -0.881, "structure_is_from": "the Materials Project"}, {"formula": "HfNi", "space_group": "Cmcm", "share_of_atoms": 0.333, "formation_energy_eV_per_atom": -0.5, "structure_is_from": "the Materials Project"}, {"formula": "HfNi3", "space_group": "R-3m", "share_of_atoms": 0.222, "formation_energy_eV_per_atom": -0.498, "structure_is_from": "the Materials Project"}], "energy_above_that_mixture_meV_per_atom": 96}, "structure": {"cell": {"a": 4.077, "b": 3.559, "c": 12.664}, "sites": [["Hf", "2a", 0, 0, 0], ["Hf", "2b", 0.5, 0, 0.2011], ["Ni", "2a", 0, 0, 0.3479], ["Ni", "2b", 0.5, 0, 0.5313], ["Pd", "2a", 0, 0, 0.6787], ["Pd", "2b", 0.5, 0, 0.8601]], "relaxed_in": "r²SCAN", "before_relaxation": {"source": "a calculated one from the Alexandria database", "space_group": "Amm2", "cell": {"a": 4.158, "b": 3.517, "c": 12.863}, "sites": [["Hf", "2a", 0, 0, 0], ["Hf", "2b", 0.5, 0, 0.2009], ["Ni", "2a", 0, 0, 0.3457], ["Ni", "2b", 0.5, 0, 0.5335], ["Pd", "2a", 0, 0, 0.6764], ["Pd", "2b", 0.5, 0, 0.862]]}}, "notes_on_the_results": {"notes": ["No lower state came from starting with parallel or opposed spins."]}, "run_times": {"relaxation_and_ground_state": ["The learned potential PET-OMat, first guess at the structure, which DFT may not use (6 atoms): 12 s on 4 vCPUs (AMD EPYC).", "r²SCAN single point, 9 runs: from 20 s (6 atoms, 400 k-points, light settings) to 2.0 min (12 atoms, 200 k-points, spin-polarised, light settings) on 4 vCPUs (Intel Xeon), summing to 6.1 min.", "r²SCAN single point, 3 runs (12 atoms, spin-polarised, light settings): from 42 s to 57 s (both of those: 240 k-points) on 16 vCPUs (Intel Xeon), summing to 2.6 min.", "r²SCAN relaxation (6 atoms, 450 k-points, 5 steps): 42 s on 4 vCPUs (Intel Xeon).", "r²SCAN single point with band energies (6 atoms, 480 k-points, bands at 369 k-points): 19 s on 16 vCPUs (Intel Xeon).", "r²SCAN single point with density of states (6 atoms, 288 k-points, 2,304-point k-mesh for the density of states): 55 s on 4 vCPUs (Intel Xeon).", "r²SCAN+SOC single point with density of states (6 atoms, 288 k-points, 2,304-point k-mesh for the density of states): 60 s on 16 vCPUs (Intel Xeon).", "Together these used 94 vCPU-minutes."]}}